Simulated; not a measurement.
{"formula": "WSb2O6", "space_group": "P-1", "property": "point defect", "of": {"defect": "interstitial Sb"}, "method": {"name": "HSE06 supercell at one k-point, with the atoms held where r²SCAN left them after a search in PBEsol, and corrected for its size", "program": "VASP 6.6.1, with our DFT code for the band gap and the permittivities, and pydefect 0.10.1 for the correction"}, "notes": ["Charges from +5 to +1 were calculated, in a supercell of 72 atoms whose images lie 10.0 Å apart. There, at one mean-value k-point, away from Γ, VASP relaxed 19 defect structures with PBEsol, and then, with r²SCAN, the best at each charge that the defect held. A relaxation stops, often at its first step in the second functional, once it is predicted to gain under 4 meV more in the first or 8 meV in the second, and that gain is counted. One that runs out of steps may have up to 50 meV left. The size correction (after Kumagai and Oba) uses a static permittivity of 19 to 76 by axis.", "Only its likeliest places were calculated, so a lower one may have been missed. Only the nearest neighbours are listed, so longer bonds may be left out.", "In such a compound of W, HSE06's gap may be too wide as well as too narrow, and the levels' depths err with it.", "The remaining notes are on the crystal's structure and ground state.", "The gap in r²SCAN is typically 20 to 30% too narrow, by our tests."], "caution": "Some of these results are doubtful; see the notes after them.", "structure": {"cell": {"a": 7.471, "b": 7.501, "c": 10.252, "alpha": 70.81, "beta": 71.17, "gamma": 83.31}, "sites": [["W", "2i", 0.2277, 0.2714, 0.0107], ["W", "2i", 0.2681, 0.7734, -0.0002], ["Sb", "2i", 0.0683, 0.1255, 0.671], ["Sb", "2i", 0.1279, 0.5683, 0.6682], ["Sb", "2i", 0.3787, 0.9235, 0.3335], ["Sb", "2i", 0.425, 0.374, 0.3319], ["O", "2i", 0.0246, 0.7439, 0.9432], ["O", "2i", 0.0895, 0.7337, 0.1866], ["O", "2i", 0.1241, 0.8023, 0.434], ["O", "2i", 0.1942, 0.3774, 0.5635], ["O", "2i", 0.2424, 0.0895, 0.1852], ["O", "2i", 0.2504, 0.4747, 0.0599], ["O", "2i", 0.2453, 0.0253, 0.9435], ["O", "2i", 0.2659, 0.4031, 0.813], ["O", "2i", 0.3079, 0.1173, 0.4354], ["O", "2i", 0.3833, 0.69, 0.5626], ["O", "2i", 0.4011, 0.7576, 0.8147], ["O", "2i", 0.4749, 0.7541, 0.0577]], "relaxed_in": "r²SCAN", "starting_structure": "a calculated one from the Materials Cloud three-dimensional crystals database, as copied in the data set Massive Atomic Diversity"}, "values": {"host_band_gap_eV": 2.44, "stable_charges": null, "transition_levels": [{"charges": "+5/+3", "above_valence_band_eV": 0.85, "below_conduction_band_eV": 1.59}, {"charges": "+3/+2", "above_valence_band_eV": null, "below_conduction_band_eV": null}, {"charges": "+2/+1", "above_valence_band_eV": null, "below_conduction_band_eV": null}, {"charges": "+1/0", "above_valence_band_eV": null, "below_conduction_band_eV": null}]}, "ground_state": {"method": "r²SCAN", "program": "our DFT code", "energy_above_hull_meV_per_atom": 0, "magnetic_order": "none"}, "notes_on_the_results": {"notes": ["VASP then ran HSE06 on three of the defect's structures and on the perfect cell, with the atoms held. Those are the states that were stable in r²SCAN or might become so, and the hybrid hasn't tested any other charge. The valence-band top is the perfect cell's highest level, moved by r²SCAN's step from its k-point to the true top, and the gap of 2.4 eV is HSE06's by our DFT code. These values leave out spin–orbit coupling, which narrows the ground state's gap by 0.02 eV.", "As the Fermi level rises through the gap, the defect's charge seems to go from +5 to +3, then +2, then +1, then 0. (+5/+3) lies 0.85 eV above the valence-band top and 1.59 eV below the conduction-band bottom. It takes more than one electron at once (negative U), and there the charge +4 lies 0.18 eV higher. (+3/+2) isn't settled: at a charge of +2, its electron might trap itself in so polar a crystal, and no distortion that would trap it was calculated. (+2/+1) isn't settled: at a charge of +2, its electron might trap itself in so polar a crystal, and no distortion that would trap it was calculated. (+1/0) isn't settled: at a charge of +1, a further electron may well be held like the one before it, but this method can't show by how much. It isn't known whether the defect can turn negative.", "Counting from the valence-band top, the study from r²SCAN's energies, in the same gap, has (+5/+3) at 0.84 eV; (+3/+2) not settled; (+2/+1) not settled; (+1/0) not settled. Not all of that study's levels are settled.", "At a charge of +3, it has 3 O at 1.98 to 2.08 Å, and one Sb atom has moved 1.5 Å away from it. At a charge of +5, it has 5 O at 1.97 to 2.10 Å, and one Sb atom has moved 1.5 Å away from it.", "At a charge of +5 the correction for the cell's size is 2.1 eV. It takes the charge as a point, and hasn't been tested here at so high a charge, so what rests on that state is less sure than usual."], "on_the_method": {"known_error": "This sort of defect wasn't checked systematically, but donors' levels deeper than 0.1 eV were 0.3 eV from measured ones on average, and anion vacancies' 0.5 eV."}}, "run_times": {"this_property": ["Our DFT code, r²SCAN single point (36 atoms, 18 k-points): 23 s on 4 vCPUs (Intel Xeon 6975P-C).", "Our DFT code, HSE06 single point (36 atoms, 18 k-points): 93 s on 32 vCPUs (AMD EPYC).", "Our DFT code, r²SCAN single point with band energies (36 atoms, 45 k-points, bands at 4 k-points): 56 s on 4 vCPUs (Intel Xeon 6975P-C).", "Our DFT code, r²SCAN DFPT Γ-point phonons, permittivity and Born charges with their ground state (36 atoms, 40 k-points, further k-points of its own for the field's response): 6.6 min on 16 vCPUs (AMD EPYC).", "Our DFT code, r²SCAN DFPT Γ-point phonons with their ground state (36 atoms, 140 k-points): 23 min on 16 vCPUs (AMD EPYC).", "pydefect, finite-size charge corrections, 27 runs: 2 to 3 s each on 4 vCPUs, summing to 66 s.", "Its runs, timed or not, include those on the perfect crystal, and the semilocal search for the defect's structures."]}}